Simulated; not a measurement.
{"formula": "Mg5In6Sn", "space_group": "Immm", "property": "surface energy and work function", "of": {"face": "(1 2 3)", "termination": "Mg5In6Sn, with Mg5In6Sn at 2.62 Å beneath it as cut"}, "method": {"name": "r²SCAN on a slab", "program": "dft", "known_error": "In our r²SCAN tests, work functions were 0.2 eV too low on average and up to 0.7 (37 faces of 16 crystals), and five elements' mean surface energies within 21% of measurement; compounds' are untested."}, "notes": ["The surface stress is rough: in our test on one face of a metal, it went from 0.8 to 1.9 N/m with the mesh and the thickness.", "The slab is bare and stoichiometric. A learned potential (PET-OMat) chose its cut and starting positions, from which r²SCAN relaxed it. A reconstruction may have been missed, and no other thickness was tried.", "The values leave out spin–orbit coupling."], "structure": {"cell": {"a": 4.578, "b": 8.974, "c": 13.67}, "sites": [["Mg", "2a", 0, 0, 0], ["Mg", "4i", 0, 0, 0.3415], ["Mg", "4j", 0.5, 0, 0.1728], ["In", "4h", 0, 0.266, 0.5], ["In", "8l", 0, 0.2419, 0.17], ["Sn", "2d", 0.5, 0, 0.5]], "relaxed_in": "r²SCAN", "starting_structure": "a calculated one from the Alexandria database", "slab": {"atoms": 60, "thickness_A": 13.1, "surface_cell": {"a": 8.49, "b": 12.82, "gamma": 100.2}}}, "values": {"surface_energy_J_per_m2": 0.47, "work_function_eV": 3.85, "tensile_surface_stress_averaged_over_directions_N_per_m": 1.1, "outer_atoms_move_out_from_slab_middle_A": {"In": {"least": -0.03, "greatest": 0.07}, "Mg": {"least": -0.12, "greatest": -0.02}, "Sn": 0.04}}, "ground_state": {"method": "r²SCAN", "program": "dft", "energy_above_hull_meV_per_atom": 51, "magnetic_order": "none"}, "notes_on_the_results": {"notes": ["The cut breaks 18.7 Mg–In (3.11 to 3.26 Å), 5.6 In–In (3.17 to 3.26 Å), 3.7 In–Sn (3.28 to 3.31 Å), 3.7 Mg–Mg (3.25 to 3.29 Å) and 1.9 Mg–Sn (3.15 Å) bonds per nm², for the two new faces together."]}, "run_times": {"this_property": ["The learned potential PET-OMat, first guess at the structure, which DFT may not use (12 atoms): 9 s on 4 vCPUs (AMD EPYC).", "The learned potential PET-OMat, screening and relaxations of candidate slabs, 3 runs (at most 112 atoms): from 37 s (1 face) to 5.6 min (14 faces) on 16 vCPUs, summing to 7.5 min.", "r²SCAN relaxation in a fixed cell, 5 runs (cell with vacuum): from 36 s to 2.6 min (both of those: 24 atoms, 40 k-points, 4 steps) on 16 vCPUs, summing to 7.8 min.", "r²SCAN single point, 9 runs: from 39 s (24 atoms, 84 k-points, cell with vacuum) to 3.2 min (48 atoms, 42 k-points, cell with vacuum) on 16 vCPUs, summing to 12 min.", "Together these used 7.4 vCPU-hours.", "These runs were for 5 cuts of its faces together."]}}